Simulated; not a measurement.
{"formula": "Ta2NiTe6", "space_group": "C2/m", "property": "optical response and colour of a metal", "method": {"name": "r²SCAN+rVV10", "program": "dft", "known_error": "In our tests on 21 metals, its reflectance near 633 nm missed the measured one by 4 percentage points in the median, but by 19 to 28 in copper, TiN and AuAl₂, and in an earlier test by 38 in VN."}, "notes": ["The spectrum is that of independent particles, without local fields or spin–orbit coupling. The free electrons' damping isn't calculated, but taken as 0.1 eV. The transitions between bands are smeared by 0.1 eV, and their lifetimes, which would smooth peaks and dips, are left out.", "A reflectance is a flat surface's at normal incidence, and the colour is that of its mirror reflection in daylight. They and ε are means over polarisations. The film is free-standing and has that mean ε, and the sunlight is AM1.5G. The sphere is far smaller than the wavelength, and a value for a range is a mean over photon energy. The dip is the lowest clear local minimum from 390 to 750 nm, and its place is only rough.", "Local fields would change ε most for light polarised perpendicular to its layers.", "The lowest plasmon is taken as the first energy at which ε₁ rises through zero with an ε₂ under 2, or under 5 if that zero is sharp. The strongest peak of energy loss can lie far higher. Over 8 eV ε₁ often grazes zero, so the plasmon can be many eV wide, and another zero could have counted. Its energy hasn't been tested against measurement."], "values": {"unscreened_plasma_energy_of_free_electrons_eV": 1.82, "least_unscreened_plasma_energy_over_polarisations_eV": 0.56, "polarisation_of_plasmon_and_onset": "in the direction in which the crystal conducts best", "lowest_plasmon_eV": 18.14, "interband_onset_eV": null, "reflectance_percent": {"450 nm": 37, "550 nm": 38, "633 nm": 42, "650 nm": 42}, "permittivity_at_633_nm": {"ε1": 8.9, "ε2": 13}, "dip_in_reflectance": {"wavelength_nm": 480, "reflectance_percent": 35}, "interband_ε2": {"0.5 eV": 8.9, "0.75 eV": 9.3, "1 eV": 17, "1.25 eV": 12, "1.5 eV": 14, "2 eV": 13, "3 eV": 10, "5 eV": 9.8}, "colour_CIELAB": {"L*": 69, "a*": 3, "b*": 3, "C*": 4}, "sunlight_absorbed_by_an_opaque_piece_percent": 59, "daylight_through_a_10_nm_film_percent": 37, "width_of_hyperbolic_range_eV": 0.02, "absorption_of_a_small_sphere_in_water_um2_per_um3": {"400 to 700 nm": 12, "700 to 1350 nm": 4.2}, "mean_interband_ε2_from_800_to_2500_nm": 12}, "structure": {"cell": {"a": 13.708, "b": 3.609, "c": 11.201, "beta": 118.3}, "sites": [["Ni", "2a", 0, 0, 0], ["Ta", "4i", 0.3275, 0, 0.7164], ["Te", "4i", -0.0017, 0, 0.2237], ["Te", "4i", 0.2068, 0, 0.1168], ["Te", "4i", 0.3386, 0, 0.4609]], "relaxed_in": "r²SCAN+rVV10", "starting_structure": "a guess, made by putting other elements into a structure that a learned potential had relaxed, and scaling its cell"}, "ground_state": {"method": "r²SCAN+rVV10", "program": "dft", "energy_above_hull_meV_per_atom": 57, "magnetic_order": "none"}, "notes_on_the_results": {"notes": ["The free electrons' plasma energy is 1.82 eV (2.8 along b, 1.4 at 39° from c and 0.6 at 10° from a). The plasmon is given for light polarised in the direction in which the crystal conducts best. That polarisation's ε₁ first rises through zero at 0.49 eV, but with an ε₂ of 24 that is too damped to count as a plasmon. The lowest zero that is sharp, or has little loss, is the plasmon at 18.14 eV.", "Up to 8 eV, the mean ε₂ of the transitions between bands has local peaks of 17 at 1.0 eV and 13 at 3.9 eV. For light polarised in the direction in which the crystal conducts best, the ε₂ of the transitions between bands is already over 1 at 0.3 eV, the lowest energy that is looked at, so no onset is given. A clear window, in which it stays under 1 just above the plasmon, is looked for only where the plasmon lies under 5 eV.", "At 633 nm, by axis, ε is 2.9 + 13i along b, 11 + 9.3i at 6° from a and 13 + 17i nearly perpendicular to the ab plane. Depending on the polarisation, the reflectance runs from 36 to 47%, a contrast of 11 points.", "The absorption of a small sphere of it in water has no strong, clear peak between 0.5 and 5 eV, but rises to 49 μm² per μm³ by 5 eV. The sphere's plasmon needs ε₁ near −3.5 and a small ε₂.", "From 4.44 eV to 7.09 eV, ε₁ is negative for one polarisation and positive for another, and that is the widest of several such stretches. But to count as hyperbolic it has to be larger in size than ε₂ in both, and no such range is 0.05 eV wide. Within that stretch it comes nearest at 4.88 eV, where ε is −3.1 + 9.2i at 18° from c and 3.4 + 9.6i at 10° from a."]}, "run_times": {"this_property": ["r²SCAN+rVV10 single point with independent-particle optics (9 atoms, 288 k-points, 153 bands, k·p interpolation between the k-points): 57 s on 16 vCPUs (AMD EPYC)."]}}